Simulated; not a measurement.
{"formula": "Tm3Ni6Al2", "space_group": "Im-3m", "property": "surface energy and work function", "of": {"face": "(2 1 1)", "termination": "half a plane of Al, with Tm at 0.32 Å beneath it as cut"}, "method": {"name": "r²SCAN on a slab", "program": "our DFT code", "known_error": "In our r²SCAN tests, work functions were 0.2 eV too low on average and up to 0.7 (37 faces of 16 crystals), and five elements' mean surface energies within 21% of measurement; compounds' are untested."}, "notes": ["The slab has no spin, so any moment that Ni would take up at the face is left out.", "The surface stress is rough: in our test on one face of a metal, it went from 0.8 to 1.9 N/m with the mesh and the thickness.", "The cut leaves half of one plane on each side, and a face that ends in a whole plane can have very different values.", "The cut breaks 21.2 Tm–Ni (2.73 to 2.96 Å), 12.7 Ni–Ni (2.53 to 2.90 Å), 12.7 Tm–Al (3.13 Å), 10.6 Tm–Tm (3.61 to 3.65 Å) and 8.5 Ni–Al (2.43 Å) bonds per nm², for the two new faces together.", "The slab is bare and stoichiometric. A learned potential (PET-OMat) chose its cut and starting positions, from which r²SCAN relaxed it. A reconstruction may have been missed, and no other thickness was tried.", "The remaining notes are on the crystal's structure and ground state.", "Tm is calculated as trivalent, with its 4f electrons held in the core, so their moment and levels are left out. Its PAW file is pslibrary's, regenerated with an added f projector that was set by agreement with VASP."], "structure": {"cell": {"a": 8.774}, "sites": [["Tm", "12e", 0.2943, 0, 0], ["Ni", "24h", 0, 0.3347, 0.3347], ["Al", "8c", 0.25, 0.25, 0.25]], "relaxed_in": "r²SCAN", "starting_structure": "a calculated one from the Materials Project", "slab": {"atoms": 66, "thickness_A": 10.7, "surface_cell": {"a": 7.6, "b": 12.41, "gamma": 90.0}}}, "values": {"surface_energy_J_per_m2": 1.94, "work_function_eV": 3.25, "tensile_surface_stress_averaged_over_directions_N_per_m": 0.7, "outer_atoms_move_out_from_slab_middle_A": {"Al": -0.09}}, "ground_state": {"method": "r²SCAN", "program": "our DFT code", "energy_above_hull_meV_per_atom": 0, "magnetic_order_without_4f_moments": "none"}, "notes_on_the_results": {"notes": ["Another cut of this face gives 1.89 J/m², as the mean of its two sides.", "Another cut of this face gives 1.92 J/m², as the mean of its two sides."]}, "run_times": {"this_property": ["The learned potential PET-OMat, first guess at the structure, which DFT may not use (22 atoms): 7 s on 4 vCPUs (AMD EPYC).", "The learned potential PET-OMat, screening and relaxations of candidate slabs, 4 runs: from 44 s (at most 112 atoms, 1 face) to 2.4 min (at most 112 atoms, 7 faces) on 16 vCPUs (Intel Xeon), summing to 5.2 min.", "Our DFT code, r²SCAN relaxation in a fixed cell, 5 runs (cell with vacuum): from 47 s (44 atoms, 25 k-points, 4 steps) to 2.0 min (66 atoms, 15 k-points, 5 steps) on 16 vCPUs, summing to 7.7 min.", "Our DFT code, r²SCAN single point, 8 runs: from 47 s (44 atoms, 64 k-points, cell with vacuum) to 3.5 min (66 atoms, 40 k-points, cell with vacuum) on 16 vCPUs, summing to 15 min.", "Together these used 7.5 vCPU-hours.", "These runs were for 5 cuts of its faces together."]}}